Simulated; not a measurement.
{"formula": "RuSe2", "space_group": "Pa-3", "property": "Mössbauer parameters", "of": {"nucleus": "99Ru"}, "method": {"name": "r²SCAN", "program": "dft", "known_error": "In our tests its isomer shifts missed 11 measured ones by 0.06 mm/s on average, of a range of 1.9."}, "notes": ["The parameters are for atoms at rest. Velocities are for the γ ray of 89.4 keV. The coupling is eQVzz, for the excited level's tabulated quadrupole moment Q of +231 mb (Stone, IAEA, INDC(NDS)-0833, 2021).", "The isomer shift is against Ru metal, from the density at the nucleus by a straight line that is fitted to the measured shifts of 11 sites. Four of those are complex ions, which we calculated in salts of our own choice. We haven't compared this nucleus's calculated couplings with measured ones."], "values": {"sites": {"Ru": {"isomer_shift_mm_per_s": -0.56, "quadrupole_coupling_mm_per_s": -0.44, "Vzz_1e21_V_per_m2": -5.68, "asymmetry": 0, "Vzz_axis": "along ⟨111⟩"}}}, "structure": {"cell": {"a": 5.971}, "sites": [["Ru", "4a", 0, 0, 0], ["Se", "8c", 0.3803, 0.3803, 0.3803]], "relaxed_in": "r²SCAN", "starting_structure": "a measured one from the Crystallography Open Database"}, "ground_state": {"method": "r²SCAN", "program": "dft", "energy_above_hull_meV_per_atom": 0, "magnetic_order": "none"}, "notes_on_the_results": {"notes": ["By Löwdin's projections, Ru's d orbitals hold 7.41 electrons, and dxy + dx²−y² − (dxz + dyz)/2 − dz² is −0.22, with z along the axis of Vzz. These counts move charge from anions to cations, so they compare only between sites with like neighbours, and to about 0.03 electron. A positive imbalance makes Vzz more positive, but uneven p orbitals, which aren't counted, often outweigh it.", "The remaining notes are on the crystal's structure and ground state.", "At its size, the gap in r²SCAN is typically 20 to 40% too narrow, by our tests, and can be under half the real one."]}, "run_times": {"this_property": ["r²SCAN single point with electric field gradients (12 atoms, 250 k-points): 8 s on 4 vCPUs (AMD EPYC).", "r²SCAN single point (12 atoms, 250 k-points): 14 s on 4 vCPUs (AMD EPYC).", "Together these used 88 vCPU-seconds."]}}